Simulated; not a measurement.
{"formula": "Ca3MoN4", "space_group": "Pnma", "property": "spin–orbit splittings at the band edges", "method": {"name": "r²SCAN with spin–orbit coupling", "program": "dft", "known_error": "In our tests on 11 semiconductors with no atom heavier than tellurium, r²SCAN's split-off energies were typically 5% under the measured ones (in Carrier and Wei, arXiv:cond-mat/0403409), while its gaps are usually too narrow, and its spin splittings have had only one test against measurement (Sakano et al., arXiv:1205.3005)."}, "notes": ["The bands, and so the gap, were made self-consistent with spin–orbit coupling, with no atom moved.", "The crystal has an inversion, which with time reversal keeps every level twofold, so no band's spins are split.", "Coordinates of k are in the reciprocal axes of the conventional cell.", "The remaining notes are on the crystal's structure and ground state.", "The gap in r²SCAN is typically 20 to 30% too narrow, by our tests."], "caution": "The crystal's structure or ground state is in some doubt; see the notes after the results.", "structure": {"cell": {"a": 6.286, "b": 7.887, "c": 9.272}, "sites": [["Ca", "4c", 0.1736, 0.25, -0.0681], ["Ca", "8d", 0.1374, 0.4774, 0.2062], ["Mo", "4c", 0.1485, 0.25, 0.4843], ["N", "4c", 0.0663, 0.25, 0.6828], ["N", "4c", 0.4124, 0.25, 0.1383], ["N", "8d", 0.1896, 0.5613, 0.9417]], "relaxed_in": "r²SCAN", "starting_structure": "a guess, made by putting other elements into a known structure and scaling its cell"}, "values": {"r²SCAN_gap_without_the_coupling_eV": 2.22, "r²SCAN_gap_with_the_coupling_eV": 2.22, "valence_top_at": "zone-boundary point k = (0.5, 0, 0)", "conduction_bottom_at": "Γ", "valence_spin_splitting_meV": 0, "valence_spin_splitting_coefficient_α_eV_Å": 0, "conduction_spin_splitting_meV": 0, "conduction_spin_splitting_coefficient_α_eV_Å": 0}, "ground_state": {"method": "r²SCAN", "program": "dft", "energy_above_hull_meV_per_atom": 68, "magnetic_order": "none"}, "notes_on_the_results": {"notes": ["Without the coupling, neither edge is a threefold level that lies clear of the other bands, so no split-off energy is given.", "The remaining notes are on the crystal's structure and ground state.", "The crystal's relaxation moved far from the starting structure.", "The crystal lies 68 meV per atom above another structure of this formula, one from OQMD in space group Pmn2_1."]}, "run_times": {"this_property": ["r²SCAN+SOC single point with band energies (32 atoms, 24 k-points, with a search for the band edges over many further k-points): 29 s on 16 vCPUs (AMD EPYC)."]}}